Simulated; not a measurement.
{"formula": "Ag2WO4", "space_group": "Fd-3m", "property": "relaxed structure and ground state", "method": {"name": "r²SCAN", "program": "ABINIT 10.8.3", "in_general": "The crystal is relaxed with density functional theory in ABINIT, a plane-wave PAW code, using r²SCAN, a meta-GGA functional, with spin. DFT starts from a learned potential's guess (PET-MAD or PET-OMat) where that lies near the starting structure, and from the starting structure too where the guess goes far. A few collinear magnetic orders are tried wherever a moment survives, and the relaxation keeps the starting symmetry unless such an order lowers it. All this is at 0 K, for perfectly ordered crystals, without zero-point energy, spin–orbit coupling, a Hubbard U or long-range dispersion forces. ABINIT's PAW files are the JTH set, which was made with PBE.", "caveats": ["With this program's PAW files, the formation energies of some oxides, nitrides and fluorides lay 0.04 to 0.07 eV per atom from another program's in tests."]}, "structure": {"origin_choice": 2, "cell": {"a": 9.348}, "sites": [["Ag", "16c", 0, 0, 0], ["W", "8b", 0.375, 0.375, 0.375], ["O", "32e", 0.2645, 0.2645, 0.2645]], "relaxed_in": "r²SCAN", "starting_structure": "a calculated one from the Open Quantum Materials Database", "before_relaxation": {"space_group": "Fd-3m", "origin_choice": 2, "cell": {"a": 9.34}, "sites": [["Ag", "16c", 0, 0, 0], ["W", "8b", 0.375, 0.375, 0.375], ["O", "32e", 0.2635, 0.2635, 0.2635]]}}, "values": {"volume_Å3_per_atom": 14.59, "density_g_per_cm3": 7.54, "formation_energy_eV_per_atom": -1.369, "band_gap_eV": 2.05, "least_direct_gap_eV": 2.05, "magnetic_order": "none"}, "notes_on_the_results": {"notes": ["Relaxed Ag₂WO₄: space group Fd-3m, 14 atoms in the primitive cell, 14.59 Å³ per atom, 7.54 g/cm³", "Neighbours: Ag has 6 O at 2.48 Å [AgO₆ octahedron, angles 84 to 96°]. W has 4 O at 1.79 Å [WO₄ tetrahedron]. O has 1 W at 1.79 Å and 3 Ag at 2.48 Å. The shortest Ag–Ag distance is 3.31 Å and Ag–W 3.88 Å.", "Formation energy: −1.369 eV per atom, from fcc Ag (space group Fm-3m), bcc W (space group Im-3m) and O₂ molecules.", "Magnetism: no moments survive from a start with parallel spins.", "Band gap (r²SCAN): 2.05 eV, direct, at Γ."]}, "run_times": {"this_calculation": ["The learned potential PET-MAD, first guess at the structure, which DFT may not use (14 atoms): 17 s on 4 vCPUs (AMD EPYC).", "ABINIT, r²SCAN single point, 2 runs (14 atoms): 2.2 min (5×5×5 k-mesh) and 2.3 min (3×3×3 k-mesh, spin-polarised, light settings) on 16 vCPUs (AMD EPYC).", "The learned potential PET-OMat, finite-difference Hessian to precondition DFT's relaxation (14 atoms): 11 s on 4 vCPUs (AMD EPYC).", "ABINIT, r²SCAN relaxation (14 atoms, 3×3×3 k-mesh, 2 steps): 2.4 min on 16 vCPUs (AMD EPYC).", "ABINIT, r²SCAN single point with band energies (14 atoms, 4×4×4 k-mesh, bands at 34 k-points): 2.7 min on 16 vCPUs (AMD EPYC).", "Together these used 2.6 vCPU-hours."]}}